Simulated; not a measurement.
{"formula": "BaTi2F10", "space_group": "C2/c", "property": "large polarons", "method": {"name": "r²SCAN, by Fröhlich's model and Feynman's solution of it, from the band masses, the Born charges and the vibrations at Γ", "program": "dft", "known_error": "In our tests on six simple semiconductors and halides, the electrons' coupling lay within 20% of the value that follows from measurements in five (listed by Devreese, arXiv:cond-mat/0004497) and was half of it in CuCl (whose measured phonon we took from memory), and holes, edges of d or f bands and compounds of Pb, Bi or Po weren't tested."}, "notes": ["Masses are in electron masses, at the polar phonons' energy from each band edge, and α is the Fröhlich coupling. The model leaves out short-range forces, which can trap a carrier whatever its α.", "Here k is in the reciprocal vectors of the cell that is given.", "The remaining notes are on the crystal's structure and ground state.", "The gap of a halide in r²SCAN is typically 25 to 35% too narrow, by our tests."], "values": {"electron_frohlich_coupling": 13.8, "electron_polaron_binding_meV": null, "electron_polaron_mass_m_e": null, "hole_frohlich_coupling": null, "hole_polaron_binding_meV": null, "hole_polaron_mass_m_e": null, "mean_longitudinal_polar_phonon_meV": 49}, "structure": {"cell": {"a": 6.016, "b": 14.763, "c": 8.387, "beta": 107.08}, "sites": [["Ba", "4e", 0, 0.0763, 0.25], ["Ti", "8f", 0.1936, 0.343, 0.1061], ["F", "4e", 0, 0.294, 0.25], ["F", "4e", 0, 0.8026, 0.25], ["F", "8f", 0.0814, 0.3607, 0.552], ["F", "8f", 0.1621, 0.208, 0.0757], ["F", "8f", 0.1835, 0.059, 0.9854], ["F", "8f", 0.2258, 0.4294, 0.2674]], "relaxed_in": "r²SCAN", "starting_structure": "a guess, made by putting other elements into another crystal's structure, and relaxing or resizing it with learned potentials"}, "ground_state": {"method": "r²SCAN", "program": "dft", "energy_above_hull_meV_per_atom": 32, "magnetic_order": "none"}, "notes_on_the_results": {"notes": ["ε∞ is 2.62 and ε₀ is 10.5, and 1/ε∞ − 1/ε₀, as a mean over directions, is 0.286. The longitudinal polar modes that screen most lie between 17 and 89 meV. One mean stands for them only roughly.", "Electrons, at Γ: the conductivity mass is 6.2, and α uses ⟨√m⟩² = 7.7. Summed over the polar modes, α is 13.79, and with a mean phonon of 49 meV the length √(ħ/2mω) is 3.2 Å. The polaron is bound by 1120 meV, and its mass is 9100. With the band's anisotropy, the coupling is taken to add to the polaron's mass as α = 17.19 would in a round band. By direction and band, the masses run from about 3.4 to 35 or more, so one mass stands for them only roughly. The polaron's binding and mass count as no value, since so strongly coupled a carrier may well trap itself and hop, which a large polaron's model doesn't describe.", "Holes, at a point near k = (0.23, 0.08, 0.4): their bands are flat in some direction, so they have no mass, and the model doesn't apply."]}, "run_times": {"this_property": ["r²SCAN DFPT Γ-point phonons, permittivity and Born charges with their ground state (26 atoms, 40 k-points, further k-points of its own for the field's response): 66 s on 16 vCPUs (AMD EPYC).", "r²SCAN single point with band energies, 4 runs (26 atoms, 40 k-points): from 14 s (bands at 44 k-points) to 52 s (bands at 393 k-points) on 16 vCPUs (Intel Xeon), summing to 1.9 min.", "r²SCAN single point with band energies (26 atoms, 40 k-points, bands at 1 k-point): 28 s on 4 vCPUs (Intel Xeon).", "Together these used 50 vCPU-minutes."]}}